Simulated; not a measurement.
{"property": "adsorption energy", "adsorbate": "Ta(NtBu)(NEt2)3", "adsorbate_name": "(tert-butylimido)tris(diethylamido)tantalum", "adsorbate_formula": "C16H39N4Ta", "surface": "a free monolayer of h-BN", "series": ["Adsorption of Ta(NtBu)(NEt2)3 on layered materials, changing the material"], "definition": "The energy of the slab with one adsorbate, less those of the relaxed clean slab and the free adsorbate, so that a negative one means binding. It has no zero-point, thermal or spin–orbit term.", "method": "Plane-wave PAW DFT in our DFT code, with a dipole correction and Gaussian smearing of 0.01 eV, extrapolated to none. r²SCAN+rVV10 relaxed the slabs at a cutoff of 570 eV with the Γ point. rev-vdW-DF2, RPBE-D3, HSE06-D3 and ωB97M-V are self-consistent single points on those structures, at 510 eV (570 for ωB97M-V). D3 is the dftd3 library's, with zero damping for RPBE and Becke–Johnson damping for HSE06. VASP 6.6.1 repeated the main single points at 600 eV, from two starts of the spins and with a free moment. The free adsorbate is in a box, at Γ, relaxed from a conformer that the learned potential OrbMol chose. Our DFT code's cutoffs are the middle of a smooth edge, and its single points have its search for lower electronic states. The slab's runs have no spin, and that with the adsorbate was tested for a magnetic state.", "slab": "The sheet has the bulk crystal's lattice, and one atom is held so that it can't drift. Its cell has 25 B and 25 N, and one adsorbate on one side, which is 0.74 per nm².", "search": "The learned potential PET-MAD with D3 and another learned potential proposed poses from 240 starts and 48 further moves. DFT took a few steps in 10 trials, and went on to relax 3. The search was for the whole molecule, and didn't look for its reactions, whose products may lie much lower. Starts were put in contact, so a barrier may lie between the gas and a structure here.", "known_errors": "Against 9 measured energies of hydrocarbons, N₂ and CO on graphite or graphene, r²SCAN+rVV10 passed our check. It missed them by 0.01 eV on average (3% of their mean), and changes between like cases by 0.02 eV (7%). The other methods' errors in the energies were 6% in rev-vdW-DF2 and 6% in RPBE-D3. None of those adsorbates had Ta, so this case counts as unchecked. In 76 adsorptions of molecules on silicon and, less often, its oxide and nitride, mostly weak ones, the mean differences from our values corrected to CCSD(T) were 8% (0.05 eV) for r²SCAN+rVV10, 10% for rev-vdW-DF2, 12% for ωB97M-V, 15% for RPBE-D3 and 17% for HSE06-D3. In 70 random cases, two searches that were at least as thorough as this one differed by over 0.05 eV in five (by up to 1.2 eV, or about 50%), and in a sixth only one of them found a minimum with the molecule whole. So a lower structure is missed in a few per cent or more. In 25 cases, 1.3 to 2 times the area moved the energy by 0.02 eV on average (1%), and 0.19 at most. In 27 cases on nine crystalline faces, a slab half as thick again moved it by 0.01 eV on average (1%) and 0.08 at most, but on rutile TiO₂(110) the thickness moved it by up to 0.3 eV (12%).", "notes": ["Relaxed again without the slab, the molecule ended 0.01 eV below its first form in r²SCAN+rVV10, and the energies count from that lower one, which needn't be the lower in the other functionals."], "adsorption_energy_eV": {"r²SCAN+rVV10": -0.97, "rev-vdW-DF2": -0.93, "RPBE-D3": -0.95, "HSE06-D3": -1.06, "ωB97M-V": -1.16, "r²SCAN+rVV10 in VASP": -0.98}, "agreement": "The 5 functionals agree on the sign. They span 0.23 eV, or 24% of r²SCAN+rVV10's value.", "log10_of_the_desorption_rate_per_s": {"about": "Only an estimate, which takes the binding energy for the barrier. Its prefactor of 1e16 per second is assumed, and could be off by two or three powers of ten. Each 0.1 eV of error in the energy is about another, and r²SCAN+rVV10 mostly binds too strongly, so the true rate is probably higher, and may lie outside the range. A reaction may come first.", "150 °C": {"r²SCAN+rVV10": 4, "range_over_the_functionals": [2, 5]}, "300 °C": {"r²SCAN+rVV10": 7, "range_over_the_functionals": [6, 8]}}, "in_r²SCAN+rVV10": {"geometry": {"about": "A bond here is a distance within 0.4 Å of the sum of two covalent radii, or 0.3 Å with H.", "binding": "No atom of it is within bonding distance of the surface, and it has no ordinary hydrogen bond.", "pair_that_comes_nearest_to_a_bond_ang": {"adsorbate H to surface B": 2.54}, "height_of_its_lowest_C_over_the_outermost_B_and_N_ang": 3.24, "largest_move_in_the_slab_but_for_H_ang": {"N": 0.05}, "shortest_distance_to_its_periodic_images_ang": 3.18}, "parts_of_the_energy_eV": {"straining_the_slab": 0.01, "straining_the_adsorbate": 0.04, "between_its_periodic_images_without_the_slab": -0.07, "joining_the_two_in_those_shapes": -0.95}, "rVV10's_term_within_the_whole_eV": -0.74, "bader_charges_e": {"net_on_the_adsorbate's_atoms": -0.01}, "dipole_of_the_free_adsorbate_debye": 1.69, "shift_of_the_vacuum_level_on_adsorption_eV": -0.11, "structure": {"about": "In Å, from the slab's nearest atom, with z along the outward normal.", "cell_ang": [[12.503, 0.0, 0.0], [-6.251, 10.828, 0.0], [0.0, 0.0, 24.0]], "adsorbate": ["Ta 1.08 2.80 4.99", "C -2.63 3.50 3.51", "C -1.62 4.36 4.29", "C -1.35 5.66 3.52", "C -2.19 4.68 5.67", "N -0.40 3.63 4.42", "H -2.21 3.20 2.55", "H -3.56 4.05 3.33", "H -2.86 2.59 4.07", "H -2.27 6.23 3.38", "H -0.93 5.43 2.54", "H -0.63 6.27 4.06", "H -1.50 5.32 6.23", "H -2.34 3.76 6.24", "H -3.15 5.21 5.59", "C -0.57 -1.01 4.10", "C -0.02 0.28 3.50", "N 0.98 0.94 4.32", "C 2.20 0.16 4.56", "C 2.93 -0.29 3.30", "H -0.98 -0.83 5.10", "H 0.19 -1.79 4.18", "H -1.37 -1.41 3.47", "H -0.83 0.99 3.35", "H 0.39 0.06 2.51", "H 1.98 -0.72 5.19", "H 2.89 0.77 5.16", "H 2.35 -1.03 2.74", "H 3.89 -0.74 3.55", "H 3.10 0.57 2.64", "C 4.98 3.15 3.70", "C 3.97 3.56 4.76", "N 2.63 3.84 4.26", "C 2.57 4.90 3.26", "C 3.00 6.28 3.76", "H 5.93 2.86 4.16", "H 5.20 3.97 3.01", "H 4.61 2.31 3.11", "H 4.36 4.44 5.31", "H 3.90 2.77 5.51", "H 3.20 4.63 2.40", "H 1.55 4.95 2.89", "H 4.06 6.30 4.05", "H 2.87 7.02 2.96", "H 2.40 6.58 4.62", "C 1.44 5.19 7.25", "C 0.96 3.89 7.87", "N 1.16 2.74 7.00", "C 1.00 1.47 7.71", "C -0.44 1.16 8.11", "H 1.26 6.03 7.92", "H 0.90 5.40 6.31", "H 2.50 5.14 7.02", "H -0.10 4.00 8.15", "H 1.51 3.72 8.81", "H 1.37 0.66 7.08", "H 1.63 1.49 8.61", "H -0.50 0.19 8.60", "H -0.85 1.91 8.79", "H -1.07 1.13 7.21"], "nearest_atoms_of_the_slab": ["B 0.00 0.00 0.00", "B 2.50 4.33 -0.03", "N 3.75 3.61 -0.02", "N 0.00 5.77 -0.02", "N -1.25 3.61 -0.02", "N 2.50 5.77 -0.03", "B -1.25 6.50 0.00", "N 1.25 -0.72 -0.01", "B 2.50 0.00 -0.02", "B -2.50 4.33 0.00", "N 2.50 1.44 -0.03", "N 0.00 1.44 -0.02", "B -1.25 2.16 0.00", "B 0.00 4.33 -0.03", "N -3.75 3.61 0.02", "B 5.00 4.33 0.01", "N -2.50 5.77 0.00", "N 3.75 -0.72 -0.01", "N -1.25 -0.72 0.04", "B 3.75 6.50 0.02", "N -2.50 1.44 0.04", "B -3.75 2.16 0.04", "B 1.25 -2.17 0.02", "B 3.75 2.16 -0.01", "N 6.25 3.61 0.03", "N 5.00 5.77 0.04", "N 3.75 7.94 0.04", "N 5.00 1.44 0.02"]}}, "orbital_levels_from_the_vacuum_eV": {"about": "A thin slab's edges differ from a thick crystal's, and may be those of either face. An empty level within 1.2 eV of the vacuum is left out.", "r²SCAN+rVV10": {"clean_slab_over_the_whole_zone": {"highest_filled": -6.03}, "free_adsorbate": {"highest_filled": -4.7}, "clean_slab_on_the_mesh": {"highest_filled": -6.44}, "with_the_adsorbate_on_the_mesh": {"highest_filled": -4.71, "shares_of_those_on_the_adsorbate": [1.0]}}, "HSE06": {"clean_slab_over_the_whole_zone": {"highest_filled": -6.57}, "free_adsorbate": {"highest_filled": -5.31}, "clean_slab_on_the_mesh": {"highest_filled": -7.0}, "with_the_adsorbate_on_the_mesh": {"highest_filled": -5.31, "shares_of_those_on_the_adsorbate": [1.0]}}}, "runs_below": "They are those on the slab with its adsorbate, and any that ran out of memory. The references' had like inputs, and are left out with their warnings. The first steps were stopped after six on purpose, which our DFT code can call a failure.", "run_times": ["relaxations with a learned potential, and not DFT (110 atoms): 51 s on one shared H100.", "search for poses with the learned potential PET-MAD-S 1.6.0 and D3 (110 atoms): 1,839 s on 16 vCPUs (AMD EPYC).", "r²SCAN+rVV10 first steps from several poses in our DFT code, 3 runs (110 atoms): 106 to 687 s each on 8 vCPUs (AMD EPYC, Intel Xeon).", "r²SCAN+rVV10 relaxation in our DFT code, 3 runs (110 atoms): 183 to 623 s each on 8 vCPUs (Intel Xeon).", "r²SCAN+rVV10 single point in our DFT code, 2 runs (110 atoms): 124 to 239 s each on 8 vCPUs (AMD EPYC, Intel Xeon).", "rev-vdW-DF2 and RPBE single points in our DFT code (110 atoms): 34 s on 8 vCPUs (Intel Xeon).", "HSE06 single point in our DFT code (110 atoms): 230 s on 8 vCPUs (Intel Xeon).", "ωB97M-V single point in our DFT code (110 atoms): 755 s on 8 vCPUs (Intel Xeon).", "run in our DFT code that needed more memory: 254 s on 8 vCPUs (Intel Xeon)."]}